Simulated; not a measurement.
{"series": "Interstitial Ag at the dislocations of ZnO", "what_changes": "the dislocation", "about": "These values are gathered from the members' own records, and the series may have further members that aren't given here. A pair of members is compared in the methods that have both. The methods disagree on it if two put it in opposite orders, each by more than any stated margin, and it's otherwise too close to tell if one is within that margin. Signs are counted likewise. A percentage is null where the mean size is within the margin. Agreement between methods doesn't show that they're right.", "quantities": [{"quantity": "the binding energy at the best place found, with the Fermi level at mid-gap unless a note says otherwise, in eV (positive for attraction)", "methods_and_checks": ["Plane-wave PAW DFT, on periodic arrays of dislocations 1 to 4 nm apart. r²SCAN relaxed the structures, and the other methods are single points. This kind of calculation missed its small check against measurements. In Si, r²SCAN binds neutral O 44% and neutral B 90% more strongly than measured, and neutral Au 53% more weakly, though measurements average over sites. A weaker check of sites, mostly against images of nitride alloys, passed with 9 of 10: in eight cases in GaN, AlN and diamond (four from one experiment) r²SCAN puts the solute on the observed side of the core, as its size alone would, and in GaN it picks the dislocation that gathers more Al, but not the one that gathers more Mg. Binding energies in other hosts, and the charge levels, are unchecked."], "members": [{"member": "perfect basal screw dislocation (shuffle set)", "note": "Its charge is +1 at the core and +1 in the perfect crystal.", "r²SCAN": 1.11, "HSE06": 1.12, "dielectric-dependent r²SCAN hybrid": 1.18}, {"member": "threading edge (a-type) dislocation (8 ring)", "note": "Its charge is +1 at the core and +1 in the perfect crystal. Its record lists doubts.", "r²SCAN": 2.39, "HSE06": 2.5, "dielectric-dependent r²SCAN hybrid": 2.77}, {"member": "threading screw (c-type) dislocation", "note": "Its charge is +1 at the core and +1 in the perfect crystal.", "r²SCAN": 3.05, "HSE06": 3.06, "dielectric-dependent r²SCAN hybrid": 3.09}, {"member": "threading mixed (a+c) dislocation", "note": "Its charge is +1 at the core and +1 in the perfect crystal. Its record lists doubts.", "r²SCAN": 2.04, "HSE06": 2.08, "dielectric-dependent r²SCAN hybrid": 2.14}], "agreement": {"margin": 0.03, "all methods": {"on_each_member's_sign": {"agree": 4, "disagree": 0}, "on_each_pair's_order": {"agree": 6, "disagree": 0}}, "HSE06 against r²SCAN": {"on_each_member's_sign": {"agree": 4, "disagree": 0}, "on_each_pair's_order": {"agree": 6, "disagree": 0}, "mean_difference": 0.0425, "mean_absolute_difference_as_percent_of_the_mean_size": 2.0, "mean_absolute_difference_in_changes_between_members_as_percent_of_their_mean_size": 5.3}, "dielectric-dependent r²SCAN hybrid against r²SCAN": {"on_each_member's_sign": {"agree": 4, "disagree": 0}, "on_each_pair's_order": {"agree": 6, "disagree": 0}, "mean_difference": 0.147, "mean_absolute_difference_as_percent_of_the_mean_size": 6.9, "mean_absolute_difference_in_changes_between_members_as_percent_of_their_mean_size": 17.0}}}]}